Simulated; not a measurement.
{"material": "LaRhIn2", "space_group": "Cmcm (63)", "method": "Plane-wave PAW DFT in our DFT code, on a perfect, fully ordered crystal, which may really be disordered, or stable only at another pressure or temperature. The main method, r²SCAN, relaxed it at 0 K within its space group, and searched its primitive cell for a lower electronic or magnetic state. Its Fermi surface is in r²SCAN, PBEsol, LAK (the meta-GGA of Lebeda, Aschebrock and Kümmel), HSE06 and r²SCAN with spin–orbit coupling, all from that structure and any moments, with no further search. Spin–orbit coupling is left out unless it's named. The interpolated bands were cut into sheets at a row of energies, for a thermal mean at 295 K, and Chambers's formula was summed over the electrons' semiclassical orbits on them, without magnetic breakdown. Except in any section on phonons, the scattering isn't calculated. Every state is assumed to have either the same mean free path λ or the same relaxation time, whose size then cancels from the weak-field Hall coefficient. In r²SCAN with spin–orbit coupling the sheets are the program's coarser ones, since the run with the usual ones failed. The Hall tensors for assumed scattering in r²SCAN with spin–orbit coupling, at 295 K, and any bands' parts of them, come instead from further runs, in which our own code summed the weak-field limit of Chambers's formula over the sheets' triangles, with no orbits. Those sheets were cut at the usual accuracy, though in r²SCAN with spin–orbit coupling without the program's optional refinement.", "definitions": "The Hall tensor R is that of E = (R B) × J, and is negative for electrons. Its mean is a third of its trace. The Hall density is 1/|eR|, from that mean, and counts the carriers only for a single round pocket. ρλ is the resistivity times an equal path, and its mean is that of the mean conductivity. The Hall mobility is the size of the mean R over the mean resistivity, so in an anisotropic metal it mixes directions. It's left out where the anisotropy is extreme, or puts it above the mobility for every choice of axes. The ballistic conductance is per area of the named plane. x lies along a, y in the plane of a and b, and z at right angles to both.", "tests": "Our tests, as shares of a Hall tensor's largest component (or of 0.5e-10 m³/C, if that is more), for assumed scattering: in the main method, finer meshes and sheets moved about 4,000 metals' tensors at 0 K by a median 0.3%, about one in 100 by over 10%, and the worst by 56%. Our own sum over the triangles stands in for the orbits where the usual sheets failed, where ρλ differs over tenfold between directions, or where the tensors at 0 and 295 K lie very far apart. In PBEsol, VASP with BoltzTraP2 repeated 131 cells of up to 8 atoms within a median 2.5% for equal paths and 5% for equal times, though a tenth were over about 20% off, and the worst 73%. The finer settings moved the mean transverse magnetoresistance at 100 T nm by a median 0.3% of itself and up to 20%, where it's over 0.001%. HSE06's k-mesh is twice as coarse as the others', and neither it nor the phonons' meshes were tested.", "lab_check": "Our Hall coefficients missed their lab check, which was fixed beforehand for equal paths. In 15 nonmagnetic compounds at room temperature, two of them silicides and none an aluminide, the main method's differed from the measured ones by a median 59%, with one sign wrong, and 5 of 14 elements' signs were wrong too. For equal times the compounds' differed by 57%, with no sign wrong. With the phonons' own scattering they differed by 39%, with no sign wrong, in the 14 that gave a value. Most of the measurements are of films or were read off figures, and three doubtful ones were left out. Other studies of three of our worst misses, which we looked for only afterwards, differ from those used by up to tenfold and lie nearer to ours, so these figures may overstate our errors up to twofold.", "series": ["Crystals in Cmcm with 4 In, 2 La and 2 X in the primitive cell: Hall coefficients"], "doubts": ["Some of these results are doubtful; see the notes after them."], "with_the_phonons'_scattering": "Its phonons weren't calculated, so its stability is unchecked too.", "Hall_coefficient_at_295_K_for_assumed_scattering_1e-10_m3_C": {"r²SCAN": {"equal_mean_free_paths": {"field along a": -2.86, "field along b": 4.93, "field along c": 1.8, "mean": 1.29}, "equal_relaxation_times": {"field along a": -0.992, "field along b": 7.53, "field along c": 1.79, "mean": 2.78}}, "PBEsol": {"equal_mean_free_paths": {"field along a": -2.27, "field along b": 4.61, "field along c": 2.5, "mean": 1.62}, "equal_relaxation_times": {"field along a": -0.593, "field along b": 6.92, "field along c": 2.4, "mean": 2.91}}, "LAK": {"equal_mean_free_paths": {"field along a": -2.75, "field along b": 4.93, "field along c": 1.9, "mean": 1.36}, "equal_relaxation_times": {"field along a": -1.58, "field along b": 7.83, "field along c": 1.59, "mean": 2.62}}, "HSE06": {"equal_mean_free_paths": {"field along a": -2.1, "field along b": 4.92, "field along c": 1.59, "mean": 1.47}, "equal_relaxation_times": {"field along a": -1.3, "field along b": 7.81, "field along c": 1.51, "mean": 2.68}}, "r²SCAN with spin–orbit coupling": {"equal_mean_free_paths": {"field along a": -3.39, "field along b": 5.07, "field along c": 1.7, "mean": 1.13}, "equal_relaxation_times": {"field along a": -1.56, "field along b": 7.69, "field along c": 1.44, "mean": 2.52}}}, "its_mean_for_equal_paths": {"sign": "All 5 methods with a value have it positive, though they share that assumption.", "range_across_methods_1e-10_m3_C": 0.49, "as_percent_of_their_mean_size": 36.0}, "from_that_mean": {"r²SCAN": {"sign": "as of holes", "Hall_density_1e22_per_cm3": 4.84, "Hall_density_per_atom": 1.12, "Hall_mobility_for_each_nm_of_path_cm2_V_s": 0.65}, "PBEsol": {"sign": "as of holes", "Hall_density_1e22_per_cm3": 3.86, "Hall_density_per_atom": 0.898, "Hall_mobility_for_each_nm_of_path_cm2_V_s": 0.837}, "LAK": {"sign": "as of holes", "Hall_density_1e22_per_cm3": 4.58, "Hall_density_per_atom": 1.06, "Hall_mobility_for_each_nm_of_path_cm2_V_s": 0.67}, "HSE06": {"sign": "as of holes", "Hall_density_1e22_per_cm3": 4.24, "Hall_density_per_atom": 0.985, "Hall_mobility_for_each_nm_of_path_cm2_V_s": 0.72}, "r²SCAN with spin–orbit coupling": {"sign": "as of holes", "Hall_density_1e22_per_cm3": 5.55, "Hall_density_per_atom": 1.29, "Hall_mobility_for_each_nm_of_path_cm2_V_s": 0.557}}, "by_band_in_r²SCAN_for_equal_paths": {"about": "The bands near the Fermi level, upwards in energy, but for those with next to no part. Two that a screw axis sticks together on a face of the zone count as one.", "bands": [{"percent_of_the_conductivity": 48.6, "part_of_the_mean_Hall_coefficient_1e-10_m3_C": 4.05}, {"percent_of_the_conductivity": 51.4, "part_of_the_mean_Hall_coefficient_1e-10_m3_C": -2.76}]}, "magnetoresistance": {"about": "The rise of the resistivity in a field, in % and to no finer than 0.001, for equal paths. It depends only on the field times the path. A mean is over fields and currents along x, y and z. These values have no lab check.", "transverse_mean": {"r²SCAN": {"100 T nm": 1.7, "1000 T nm": 41.0}, "PBEsol": {"100 T nm": 1.9, "1000 T nm": 44.0}, "LAK": {"100 T nm": 1.8, "1000 T nm": 41.0}, "HSE06": {"100 T nm": 1.8, "1000 T nm": 41.0}, "r²SCAN with spin–orbit coupling": {"100 T nm": 2.1, "1000 T nm": 46.0}}, "longitudinal_mean": {"r²SCAN": {"100 T nm": 0.76, "1000 T nm": 19.0}, "PBEsol": {"100 T nm": 0.8, "1000 T nm": 19.0}, "LAK": {"100 T nm": 0.76, "1000 T nm": 18.0}, "HSE06": {"100 T nm": 0.75, "1000 T nm": 19.0}, "r²SCAN with spin–orbit coupling": {"100 T nm": 0.68, "1000 T nm": 18.0}}, "in_r²SCAN_at_100_T_nm": {"field along x": {"current along x": 0.89, "current along y": 2.4, "current along z": 1.9}, "field along y": {"current along x": 1.4, "current along y": 0.54, "current along z": 1.3}, "field along z": {"current along x": 1.5, "current along y": 1.7, "current along z": 0.86}}}, "Fermi_surface": {"r²SCAN": {"rho_lambda_1e-16_ohm_m2": {"along a": 22.1, "along b": 20.8, "along c": 17.3, "mean": 19.9}, "mean_speed_1e5_m_s": 5.73, "ballistic_conductance_1e15_S_m2": {"(001)": 0.403, "(100)": 0.344, "(010)": 0.343, "(110)": 0.357, "(101)": 0.365, "(011)": 0.401, "(111)": 0.369}}, "PBEsol": {"rho_lambda_1e-16_ohm_m2": {"along a": 21.0, "along b": 20.4, "along c": 17.1, "mean": 19.3}, "mean_speed_1e5_m_s": 5.43, "ballistic_conductance_1e15_S_m2": {"(001)": 0.411, "(100)": 0.358, "(010)": 0.352, "(110)": 0.372, "(101)": 0.379, "(011)": 0.409, "(111)": 0.381}}, "LAK": {"rho_lambda_1e-16_ohm_m2": {"along a": 22.5, "along b": 22.3, "along c": 17.2, "mean": 20.4}, "mean_speed_1e5_m_s": 5.8, "ballistic_conductance_1e15_S_m2": {"(001)": 0.4, "(100)": 0.336, "(010)": 0.326, "(110)": 0.346, "(101)": 0.361, "(011)": 0.392, "(111)": 0.362}}, "HSE06": {"rho_lambda_1e-16_ohm_m2": {"along a": 22.7, "along b": 22.6, "along c": 17.1, "mean": 20.4}, "mean_speed_1e5_m_s": 6.68, "ballistic_conductance_1e15_S_m2": {"(001)": 0.403, "(100)": 0.335, "(010)": 0.324, "(110)": 0.344, "(101)": 0.361, "(011)": 0.391, "(111)": 0.359}}, "r²SCAN with spin–orbit coupling": {"rho_lambda_1e-16_ohm_m2": {"along a": 22.2, "along b": 21.0, "along c": 18.0, "mean": 20.2}, "mean_speed_1e5_m_s": 5.62, "ballistic_conductance_1e15_S_m2": {"(001)": 0.391, "(100)": 0.341, "(010)": 0.341, "(110)": 0.353, "(101)": 0.36, "(011)": 0.391, "(111)": 0.363}}}, "at_0_K": {"Hall_coefficient_1e-10_m3_C": {"r²SCAN": {"equal_mean_free_paths": {"field along a": -2.61, "field along b": 4.58, "field along c": 3.07, "mean": 1.68}, "equal_relaxation_times": {"field along a": -0.89, "field along b": 7.43, "field along c": 1.79, "mean": 2.78}}}, "largest_change_of_a_component_with_finer_meshes_and_sheets_in_r²SCAN": {"equal_mean_free_paths": {"1e-10_m3_C": 0.004, "percent_of_the_largest_component": 0.1}, "equal_relaxation_times": {"1e-10_m3_C": 0.018, "percent_of_the_largest_component": 0.2}}}, "copper_calculated_likewise": {"Hall_coefficient_at_295_K_1e-10_m3_C": {"with_the_phonons'_scattering": {"r²SCAN": -0.399, "PBEsol": -0.389, "RPBE": -0.477}, "equal_mean_free_paths": {"r²SCAN": -0.357, "PBEsol": -0.358, "LAK": -0.35, "HSE06": -0.375}, "equal_relaxation_times": {"r²SCAN": -0.452, "PBEsol": -0.453, "LAK": -0.444, "HSE06": -0.472}}, "transverse_magnetoresistance_at_100_T_nm_percent": {"r²SCAN": 0.027, "PBEsol": 0.027, "LAK": 0.027, "HSE06": 0.028}}, "structure_in_r²SCAN": {"conventional_cell": {"lengths_A": [4.5733, 10.1562, 8.0065], "angles_deg": [90.0, 90.0, 90.0]}, "primitive_vectors_A": [[2.2866, -5.0781, 0.0], [2.2866, 5.0781, 0.0], [0.0, 0.0, 8.0065]], "fractional_sites": [["La", 0.9401, 0.0599, 0.25], ["La", 0.0599, 0.9401, 0.75], ["Rh", 0.201, 0.799, 0.25], ["Rh", 0.799, 0.201, 0.75], ["In", 0.6508, 0.3492, 0.0494], ["In", 0.3492, 0.6508, 0.5494], ["In", 0.6508, 0.3492, 0.4506], ["In", 0.3492, 0.6508, 0.9506]]}, "notes_on_the_results": {"doubts": ["In r²SCAN its bands' parts of the mean Hall coefficient for equal paths nearly cancel, so unequal scattering could change even its sign."]}, "run_times": ["r²SCAN relaxation of the crystal, with a search for lower electronic states, in our DFT code (8 atoms): 299 s on 32 vCPUs (AMD EPYC 9755).", "r²SCAN Fermi sheets at 295 K, with their orbits in a magnetic field, in our DFT code (8 atoms): 180 s on 16 vCPUs (Intel Xeon).", "r²SCAN Fermi sheets at 0 K, with their orbits in a magnetic field, in our DFT code, 2 runs (8 atoms): 23 to 172 s each on 16 vCPUs (AMD EPYC, Intel Xeon).", "PBEsol Fermi sheets at 295 K, with their orbits in a magnetic field, in our DFT code (8 atoms): 113 s on 16 vCPUs (AMD EPYC).", "LAK Fermi sheets at 295 K, with their orbits in a magnetic field, in our DFT code (8 atoms): 122 s on 16 vCPUs (AMD EPYC).", "HSE06 Fermi sheets at 295 K, with their orbits in a magnetic field, in our DFT code (8 atoms): 208 s on 16 vCPUs (Intel Xeon).", "r²SCAN with spin–orbit coupling Fermi sheets at 295 K, with their orbits in a magnetic field, in our DFT code, in which at least one calculation stopped for want of memory: 249 s on 16 vCPUs (AMD EPYC).", "r²SCAN with spin–orbit coupling Fermi sheets at 295 K, with their orbits in a magnetic field, in our DFT code (8 atoms): 247 s on 16 vCPUs (Intel Xeon).", "r²SCAN with spin–orbit coupling Fermi sheets at 295 K, for the sum over their triangles, in our DFT code (8 atoms): 97 s on 16 vCPUs (AMD EPYC)."]}